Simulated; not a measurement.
{"formula": "BaMg(CO3)2", "space_group": "R-3m", "property": "large polarons", "method": {"name": "r²SCAN, by Fröhlich's model and Feynman's solution of it, from the band masses, the Born charges and the vibrations at Γ", "program": "dft", "known_error": "In our tests on six simple semiconductors and halides, the electrons' coupling lay within 20% of the value that follows from measurements in five (listed by Devreese, arXiv:cond-mat/0004497) and was half of it in CuCl (whose measured phonon we took from memory), and holes, edges of d or f bands and compounds of Pb, Bi or Po weren't tested."}, "notes": ["Masses are in electron masses, at the polar phonons' energy from each band edge, and α is the Fröhlich coupling. The model leaves out short-range forces, which can trap a carrier whatever its α.", "Here k is in the reciprocal vectors of the cell that is given.", "The remaining notes are on the crystal's structure and ground state.", "The gap in r²SCAN is typically 20 to 30% too narrow, by our tests."], "caution": "Some of these results are doubtful; see the notes after them.", "structure": {"cell": {"a": 5.034, "c": 16.578}, "sites": [["Ba", "3a", 0, 0, 0], ["Mg", "3b", 0, 0, 0.5], ["C", "6c", 0, 0, 0.2404], ["O", "18h", 0.1471, 0.8529, 0.2426]], "relaxed_in": "r²SCAN", "starting_structure": "a calculated one from the Materials Project"}, "values": {"electron_frohlich_coupling": null, "electron_polaron_binding_meV": null, "electron_polaron_mass_m_e": null, "hole_frohlich_coupling": null, "hole_polaron_binding_meV": null, "hole_polaron_mass_m_e": null, "mean_longitudinal_polar_phonon_meV": null}, "ground_state": {"method": "r²SCAN", "program": "dft", "energy_above_hull_meV_per_atom": 2, "magnetic_order": "none"}, "notes_on_the_results": {"notes": ["A vibration at Γ is imaginary, at 52i cm⁻¹, so the crystal would distort. That vibration's kinetic energy is 100% O.", "ε∞ is 2.70. What follows is for the undistorted crystal, and leaves out any vibration that stays imaginary with the long wave's own field. By the others, 1/ε∞ − 1/ε₀, as a mean over directions, is 0.253. The longitudinal polar modes that screen most lie between 19 and 193 meV. One mean stands for them only roughly. Of all this, only ε∞ counts as a value.", "Electrons, at the zone-boundary point k = (0, 0, 1.5): the conductivity mass is 0.90, and α uses ⟨√m⟩² = 0.91. Summed over the polar modes, α is 4.31, and with a mean phonon of 49 meV the length √(ħ/2mω) is 9.2 Å. The polaron is bound by 225 meV, and its mass is 2.7. None of these numbers for the electrons counts as a value, since the crystal would distort.", "Holes, at Γ: the conductivity mass is 1.8, and α uses ⟨√m⟩² = 2.1. Summed over the polar modes, α is 6.70, and with a mean phonon of 47 meV the length √(ħ/2mω) is 6.2 Å. The polaron is bound by 363 meV, and its mass is 38. With the band's anisotropy, the coupling is taken to add to the polaron's mass as α = 7.44 would in a round band. By direction and band, the masses run from about 1.4 to 6.5 or more, so one mass stands for them only roughly. The polaron's binding and mass are unsure, since so strongly coupled a carrier may well trap itself and hop, which a large polaron's model doesn't describe. None of these numbers for the holes counts as a value, since the crystal would distort."]}, "run_times": {"this_property": ["r²SCAN DFPT Γ-point phonons, permittivity and Born charges with their ground state (10 atoms, 108 k-points, 108-point k-mesh for the density and further k-points of its own for the field's response): 13 s on 16 vCPUs (AMD EPYC).", "r²SCAN single point with band energies, 2 runs (10 atoms, 108 k-points, bands at 56 k-points): 8 to 9 s each on 4 vCPUs (AMD EPYC).", "Together these used 4.6 vCPU-minutes."]}}